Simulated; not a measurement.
{"film": "amorphous In–Ga–Zn oxide (In:Ga:Zn = 4:2:3)", "defect": "one added H", "series": "Added H atoms in amorphous In–Ga–Zn oxide (In:Ga:Zn = 4:2:3), from site to site", "method": "Plane-wave PAW DFT in our DFT code, at the one k-point (¼, ¼, ¼) and at the film's own fixed lattice. r²SCAN found the structures, with the middle of a smooth cutoff at 330 eV in the searches and then at 540 eV. HSE06, DD-PBE0 and HISS are single points at those structures, at 510 eV. DD-PBE0 has 1/ε∞ = 0.267 of exact exchange, by the film's calculated ε∞, and HISS is a double range-separated hybrid. An even number of electrons was relaxed without spin, and then tested for a lower magnetic state in r²SCAN, but in the hybrids only at saddles with a narrow gap. \"HSE06, relaxed\" is no single point, but has each structure converged again in HSE06. At each charge DFT relaxed starting structures about the site, and for a full shell that stayed there a learned potential proposed more. The lowest form at the site was taken, which needn't be the lowest in the cell. Where hops were searched, it then settled, step by step, into any lower minimum that it reaches with its electrons kept, either over less than 0.2 eV or, if that minimum is no hop away, by a way no higher than its lowest hop. Values are for the settled form unless they say otherwise. H was searched throughout one sphere, of radius 3.5 Å about an O, so its forms lie at different places. At +1 it's a hydroxyl. At −1 it was searched as H⁻ on metal, and separately as a hydroxyl beside two electrons that metals trap within 4.2 Å of the H, and a level takes the lower of those in each method unless it says otherwise. That second search mostly began by drawing two metals together as the O between them made way. It had no learned potential, hops or settling, so how fast its form arises is unknown, and charge 0 wasn't started from it. A hop moves an O or H by over 1.5 Å to another site, or changes what an H is bonded to. It keeps any trapped electrons at every minimum and saddle on its way, and in r²SCAN has a barrier back of at least 0.15 eV. Its barrier is r²SCAN's highest saddle over the start, with no zero-point energy or correction for images. Where it has several, those within 0.1 eV of that one were tested too, and some lower ones, as where its prefactor is large. Its rate adds the waiting time over any of them that lengthens the wait by a quarter or more in some method. An untested one may still be the slowest. A rate is along that one way, and counts no time in any minimum but the start. A hop's end may fall further. A single hop may be undone, so these aren't the activation energies of diffusion. Climbing-image nudged elastic bands (NEBs) ran towards the likeliest neighbouring minima. A saddle was sought at each hump, and any that converged was relaxed down both sides, until saddles, or NEBs with no hump, joined the two ends, or a few rounds had run. The lowest hops found are given, with each sort of end in turn. Rates are from harmonic transition-state theory with quantum modes and no thermal expansion, times Skodje and Truhlar's tunnelling factor for a parabolic barrier. A prefactor is one saddle's rate divided by exp(−barrier/kT), so it includes the zero-point energy, which the barrier leaves out. Every method's rate has r²SCAN's prefactor, in which any other mode within 15 cm⁻¹ of zero counts as 15. The modes are the whole cell's, at the lower cutoff. Structures and charges are r²SCAN's. In, Ga and Zn count as bonded to O within 2.65, 2.35 and 2.5 Å, and to H within 2.45, 2.2 and 2.25. A bond to O is broken or made if it passes that by 0.15 Å on both sides. Coordinates are in Å from the O, the vacant site, the H or the middle of two H.", "film's_making": "The film is modelled by 6 cubic, periodic and stoichiometric cells of 168 atoms, with no surface and no hydrogen of their own. A learned potential cooled each from a melt, at 10 K/ps from 1,900 to 700 K, at no pressure. 2 more of this film's cells were dropped for beginning to crystallise. r²SCAN relaxed the cells to zero pressure, though a cube keeps a shear stress of about 1 GPa, and aged them: it put a vacancy (neutral, and +2) or a proton at each O, or a hydride beside each metal atom, relaxed, undid that and relaxed again, and kept any form that was over 0.04 eV lower with no O–O or metal–metal bond. A wider search can still find lower ones. A sputtered or ALD film isn't made so, and its structure may differ.", "known_errors": "At 34 sites r²SCAN's search was repeated with twice the effort and another seed. Of their 50 lowest barriers, 37 stayed within 0.05 eV. The rest moved by a median of 24%, and three several-fold, mostly as the defect began in another form. At the full cutoff and with opposite finite differences, 12 hops' r²SCAN prefactors moved by 0.08 of a decade (root mean square; 20%), but the harmonic approximation itself wasn't tested. Converged again in cells eight times as large, in r²SCAN at the lower cutoff, 61 barriers moved by 0.10 eV (root mean square; 12% of their mean), and most where the defect rearranges the film widely. Nine more had saddles whose filled level lay over r²SCAN's conduction edge or within 0.3 eV of it, and at least four of those ionised. Even with their electrons kept at the defect, the nine fell by 25% on average (17% in HSE06 at those structures), and two by over 75%. At the same structures, 31 r²SCAN barriers differed in VASP by 0.05 eV (root mean square; 6%). Against the RPA at the same structures, 36 barriers of defects with H were on average 12% lower in r²SCAN, and 7 to 8% in HSE06 and DD-PBE0, while HISS's scattered by 12%. For 24 of bare vacancies, the root mean square difference was 5% in HSE06 and DD-PBE0, 10% in r²SCAN and 14% in HISS. ", "lab_check": "We found no measurement of single hops in a film, or of H⁻'s, so only H⁺'s long-range diffusion was tested. For H⁺ in crystalline In₂O₃, HSE06's diffusivity at 450 °C was 6 times the measured one, within our bar of 30 times, but its activation energy was 44% (0.21 eV) too high, which misses our bar of 25%. In amorphous InGaZnO₄, HSE06's diffusivity (a geometric mean of eight cells) was off from four measured ones by a factor of 12 (from the logarithms' root mean square), within the bar of 30, being about 12 times too low at 100 °C and 19 times too high at 400. Its activation energy was 54% (0.44 eV) over the slope through those four, which misses the bar of 25%, and the other methods' were 46 to 68% over. The search was widened after the first comparison, in which HSE06 had a factor of 14 and 61%. The four are from one study, by way of a later paper's figure, of films rich in H whose ratio we took to be 1:1:1, and don't lie on one line: deuterium's slope up to 200 °C is 0.89 eV, and H's from 300 °C is 1.29. In crystalline ZnO, where we set no bar as measured slopes disagree, HSE06's diffusivity at 300 °C was about 85 times two measured ones, which traps may lower. Models of films' anneals and transistors' drift that were built on like calculations have missed their tests against measurements.", "cell": {"atoms": "In32 Ga16 Zn24 O96", "side_Å": 12.96, "film's_density_g/cm³": 6.04}, "site": "cell 4, site 80, an O that was chosen at random, apart from its cell's others, but its defect then led to a lower form of the cell, in which it needn't be a typical one", "charges": [{"charge": "+1", "start": {"hydrogen_is": "a hydroxyl", "hydrogen": [{"nearest_O_Å": 0.97, "next_O_Å": 2.3, "between_those_O_Å": 2.79, "nearest_O's_metals": "Zn at 2.02 Å (4 O), In at 2.29 Å (6 O), Zn at 2.32 Å (5 O)", "Bader_charge_e": 0.55}]}, "search": "19 relaxations at neighbouring places, 51 NEBs and 55 saddles", "hops": [{"hop": "the proton moves to another O", "saddles_on_the_way": 1, "H_moves_Å": [1.92], "film's_change": {"furthest_move": "Zn by 0.37 Å"}, "saddle": {"its_unstable_mode_moves_most": "H", "hydrogen": [{"nearest_O_Å": 1.135, "next_O_Å": 1.4, "between_those_O_Å": 2.53, "nearest_O's_metals": "Zn at 2.03 Å (4 O), In at 2.20 Å (5 O), In at 2.50 Å (6 O), In at 2.57 Å (6 O)", "Bader_charge_e": 0.59}], "atoms_within_3.5_Å_of_the_moving_H_xyz": "H 0.00 0.00 0.00; O -0.88 0.69 0.23; O 1.22 -0.68 -0.14; Zn 1.85 0.95 -1.03; Zn -1.00 1.74 -1.50; In 0.30 1.85 1.67; O 0.45 -0.12 2.53; In -1.29 -1.22 1.90; O 1.09 2.58 -0.11; O 0.63 1.33 -2.52; O -2.02 -2.28 0.14; Zn -0.07 -0.50 -3.01; In 1.93 -1.66 1.70; O 0.04 -2.28 -2.15; O -1.91 0.20 -2.55; In -0.14 -3.36 -0.31; O 0.10 -2.86 1.82", "imaginary_wavenumber_cm⁻¹": 572}, "end": {"hydrogen_is": "a hydroxyl", "hydrogen": [{"nearest_O_Å": 0.967, "next_O_Å": 2.56, "between_those_O_Å": 2.91, "nearest_O's_metals": "Zn at 2.02 Å (4 O), In at 2.19 Å (6 O), In at 2.22 Å (5 O)", "Bader_charge_e": 0.57}]}, "end_over_the_start_eV": {"r²SCAN": 0.66, "HSE06": 0.65, "DD-PBE0": 0.65, "HISS": 0.65, "HSE06, relaxed": 0.67}, "barrier_eV": {"r²SCAN": 0.83, "HSE06": 0.9, "DD-PBE0": 0.92, "HISS": 1.03, "HSE06, relaxed": 0.9}, "barrier's_range_across_methods": {"eV": 0.2, "percent_of_their_mean": 22}, "repeats": [{"method": "Exact exchange with RPA correlation in our DFT code, on r²SCAN's orbitals, with a screening cutoff of 200 eV and at the same k-point and structures. The program warns of so coarse a mesh, but in one InGaZnO₄ cell a 2×2×2 one moved a level and two barriers by under 0.01 eV (about 1% of a barrier).", "barrier_eV": 0.94}], "zero-point_change_eV": -0.14, "rates": {"100 °C": {"prefactor_THz": 1300.0, "log10_of_the_rate_per_second": {"r²SCAN": 3.9, "HSE06": 2.9, "DD-PBE0": 2.7, "HISS": 1.2, "HSE06, relaxed": 2.9}, "range_in_decades": 2.8, "H's_rate_over_D's": 3.2}, "250 °C": {"prefactor_THz": 420.0, "log10_of_the_rate_per_second": {"r²SCAN": 6.7, "HSE06": 5.9, "DD-PBE0": 5.8, "HISS": 4.7, "HSE06, relaxed": 5.9}, "range_in_decades": 2.0, "H's_rate_over_D's": 2.4}, "400 °C": {"prefactor_THz": 230.0, "log10_of_the_rate_per_second": {"r²SCAN": 8.2, "HSE06": 7.6, "DD-PBE0": 7.5, "HISS": 6.6, "HSE06, relaxed": 7.6}, "range_in_decades": 1.5, "H's_rate_over_D's": 2.0}}}, {"hop": "the proton moves to another O", "saddles_on_the_way": 1, "H_moves_Å": [3.14], "film's_change": {"furthest_move": "In by 0.98 Å", "move_over_0.5_Å": "1 In", "bonds_broken": "1 In–O", "bonds_made": "1 In–O"}, "saddle": {"its_unstable_mode_moves_most": "O", "hydrogen": [{"nearest_O_Å": 1.017, "next_O_Å": 1.63, "between_those_O_Å": 2.61, "nearest_O's_metals": "Zn at 1.99 Å (5 O), In at 2.15 Å (5 O), In at 2.49 Å (6 O)", "Bader_charge_e": 0.6}], "moving_O's_metals": "Zn at 1.92 Å (4 O), In at 2.09 Å (5 O)", "atoms_within_3.5_Å_of_the_moving_O_xyz": "O 0.00 0.00 0.00; H -0.46 0.71 1.40; Zn 0.37 1.54 -1.07; In 0.74 -1.31 1.46; O -1.01 0.88 2.24; Zn 0.85 -1.53 -2.12; O 2.74 -0.71 0.76; O -1.23 -2.15 1.68; O -1.24 -1.58 -2.30; In -1.45 -2.66 -0.47; In -2.60 -0.43 1.63; O 0.63 -2.97 -0.74; O -2.50 1.98 0.09; Ga 3.18 0.81 -0.22; O 2.34 1.61 -1.67; O -0.05 3.33 -0.33; O -0.72 1.98 -2.66; Zn -1.41 0.18 -3.19", "imaginary_wavenumber_cm⁻¹": 40}, "end": {"hydrogen_is": "a hydroxyl", "hydrogen": [{"nearest_O_Å": 0.975, "next_O_Å": 1.99, "between_those_O_Å": 2.92, "nearest_O's_metals": "Zn at 1.95 Å (5 O), In at 2.17 Å (5 O), In at 2.31 Å (6 O)", "Bader_charge_e": 0.59}]}, "end_over_the_start_eV": {"r²SCAN": 0.73, "HSE06": 0.71, "DD-PBE0": 0.71, "HISS": 0.69, "HSE06, relaxed": 0.72}, "barrier_eV": {"r²SCAN": 0.93, "HSE06": 0.91, "DD-PBE0": 0.92, "HISS": 0.93, "HSE06, relaxed": 0.92}, "barrier's_range_across_methods": {"eV": 0.02, "percent_of_their_mean": 3}, "zero-point_change_eV": -0.01, "rates": {"100 °C": {"prefactor_THz": 8.4, "log10_of_the_rate_per_second": {"r²SCAN": 0.3, "HSE06": 0.7, "DD-PBE0": 0.5, "HISS": 0.3, "HSE06, relaxed": 0.5}, "range_in_decades": 0.3, "H's_rate_over_D's": 1.2}, "250 °C": {"prefactor_THz": 7.3, "log10_of_the_rate_per_second": {"r²SCAN": 3.9, "HSE06": 4.1, "DD-PBE0": 4.0, "HISS": 3.9, "HSE06, relaxed": 4.0}, "range_in_decades": 0.2, "H's_rate_over_D's": 1.2}, "400 °C": {"prefactor_THz": 6.5, "log10_of_the_rate_per_second": {"r²SCAN": 5.8, "HSE06": 6.0, "DD-PBE0": 5.9, "HISS": 5.8, "HSE06, relaxed": 5.9}, "range_in_decades": 0.2, "H's_rate_over_D's": 1.2}}}, {"hop": "the proton moves to another O", "saddles_on_the_way": 1, "H_moves_Å": [3.2], "film's_change": {"furthest_move": "O by 0.70 Å", "move_over_0.5_Å": "2 O and 1 Ga", "bonds_broken": "1 Zn–O", "bonds_made": "1 Ga–O and 1 Zn–O"}, "saddle": {"its_unstable_mode_moves_most": "H", "hydrogen": [{"nearest_O_Å": 1.204, "next_O_Å": 1.27, "between_those_O_Å": 2.47, "nearest_O's_metals": "Zn at 1.99 Å (4 O), Ga at 2.09 Å (5 O), In at 2.30 Å (6 O)", "Bader_charge_e": 0.59}], "atoms_within_3.5_Å_of_the_moving_H_xyz": "H 0.00 0.00 0.00; O 0.00 0.24 1.18; O 0.01 -0.05 -1.27; Zn -0.33 2.03 0.39; Zn 0.03 -1.92 -0.93; O 1.58 1.90 -0.10; Ga 2.02 0.73 1.36; Zn -2.08 0.31 -1.45; Zn 1.64 0.87 -1.88; O -2.15 -1.53 -0.68; O 2.02 -2.10 -0.38; O -1.63 2.22 -1.03; O -0.20 -2.99 0.73; In -0.13 -0.98 3.13; O 1.98 -0.75 2.52", "imaginary_wavenumber_cm⁻¹": 994}, "end": {"hydrogen_is": "a hydroxyl", "hydrogen": [{"nearest_O_Å": 0.979, "next_O_Å": 1.89, "between_those_O_Å": 2.86, "nearest_O's_metals": "Zn at 2.03 Å (5 O), Zn at 2.05 Å (4 O), In at 2.26 Å (5 O)", "Bader_charge_e": 0.58}]}, "end_over_the_start_eV": {"r²SCAN": 0.01, "HSE06": 0.01, "DD-PBE0": 0.01, "HISS": 0.04, "HSE06, relaxed": 0.01}, "barrier_eV": {"r²SCAN": 1.31, "HSE06": 1.34, "DD-PBE0": 1.37, "HISS": 1.53, "HSE06, relaxed": 1.35}, "barrier's_range_across_methods": {"eV": 0.21, "percent_of_their_mean": 16}, "zero-point_change_eV": -0.12, "rates": {"100 °C": {"prefactor_THz": 330.0, "log10_of_the_rate_per_second": {"r²SCAN": -3.2, "HSE06": -3.6, "DD-PBE0": -3.9, "HISS": -6.1, "HSE06, relaxed": -3.6}, "range_in_decades": 2.9, "H's_rate_over_D's": 5.2}, "250 °C": {"prefactor_THz": 86.0, "log10_of_the_rate_per_second": {"r²SCAN": 1.3, "HSE06": 1.0, "DD-PBE0": 0.8, "HISS": -0.8, "HSE06, relaxed": 1.0}, "range_in_decades": 2.1, "H's_rate_over_D's": 3.2}, "400 °C": {"prefactor_THz": 44.0, "log10_of_the_rate_per_second": {"r²SCAN": 3.8, "HSE06": 3.6, "DD-PBE0": 3.4, "HISS": 2.2, "HSE06, relaxed": 3.6}, "range_in_decades": 1.6, "H's_rate_over_D's": 2.5}}}]}, {"charge": "−1", "start": {"hydrogen_is": "H on metal", "hydrogen": [{"nearest_O_Å": 2.381, "its_metals": "In at 1.78 Å (4 O), Zn at 1.82 Å (4 O)", "Bader_charge_e": -0.43}]}, "search": "22 relaxations at neighbouring places, 14 NEBs and 22 saddles", "ionising": "It can give electrons to the conduction band, as it becomes a hydroxyl. In r²SCAN the lowest such way found has its top 1.73 eV over the start. That is only an upper bound, and has no rate, since the band lies well over its true edge at this k-point.", "hops": [{"hop": "H moves among the metals", "saddles_on_the_way": 1, "H_moves_Å": [2.63], "film's_change": {"furthest_move": "O by 1.23 Å", "move_over_0.5_Å": "2 O and 1 Ga", "bonds_broken": "1 In–O and 1 Ga–O", "bonds_made": "2 In–O"}, "saddle": {"its_unstable_mode_moves_most": "H", "hydrogen": [{"nearest_O_Å": 2.459, "its_metals": "In at 2.03 Å (5 O), Ga at 2.10 Å (4 O)", "Bader_charge_e": -0.5}], "atoms_within_3.5_Å_of_the_moving_H_xyz": "H 0.00 0.00 0.00; In -0.53 -1.95 0.14; Ga 1.05 0.02 -1.82; O 0.22 -1.65 -1.81; O 1.19 -1.82 1.47; O -2.30 0.57 -1.32; Ga -2.62 0.66 0.43; O 0.53 1.79 -2.09; O -2.44 -1.14 0.99; O 2.67 -0.49 -1.04; Ga 2.73 -1.40 0.53; O -1.95 1.84 1.72; Zn -0.34 1.51 2.81", "imaginary_wavenumber_cm⁻¹": 200}, "end": {"hydrogen_is": "H on metal", "hydrogen": [{"nearest_O_Å": 2.719, "its_metals": "Ga at 1.59 Å (3 O)", "Bader_charge_e": -0.44}]}, "end_over_the_start_eV": {"r²SCAN": 0.68, "HSE06": 0.73, "DD-PBE0": 0.75, "HISS": 0.83, "HSE06, relaxed": 0.73}, "barrier_eV": {"r²SCAN": 0.96, "HSE06": 1.02, "DD-PBE0": 1.05, "HISS": 1.22, "HSE06, relaxed": 1.03}, "barrier's_range_across_methods": {"eV": 0.25, "percent_of_their_mean": 24}, "repeats": [{"method": "Exact exchange with RPA correlation in our DFT code, on r²SCAN's orbitals, with a screening cutoff of 200 eV and at the same k-point and structures. The program warns of so coarse a mesh, but in one InGaZnO₄ cell a 2×2×2 one moved a level and two barriers by under 0.01 eV (about 1% of a barrier).", "barrier_eV": 0.99}], "zero-point_change_eV": -0.1, "rates": {"100 °C": {"prefactor_THz": 710.0, "log10_of_the_rate_per_second": {"r²SCAN": 1.9, "HSE06": 1.1, "DD-PBE0": 0.7, "HISS": -1.6, "HSE06, relaxed": 1.0}, "range_in_decades": 3.4, "H's_rate_over_D's": 1.5}, "250 °C": {"prefactor_THz": 420.0, "log10_of_the_rate_per_second": {"r²SCAN": 5.4, "HSE06": 4.8, "DD-PBE0": 4.6, "HISS": 2.9, "HSE06, relaxed": 4.7}, "range_in_decades": 2.4, "H's_rate_over_D's": 1.3}, "400 °C": {"prefactor_THz": 330.0, "log10_of_the_rate_per_second": {"r²SCAN": 7.3, "HSE06": 6.9, "DD-PBE0": 6.7, "HISS": 5.4, "HSE06, relaxed": 6.8}, "range_in_decades": 1.9, "H's_rate_over_D's": 1.3}}}, {"hop": "from H on metal to a hydroxyl", "saddles_on_the_way": 1, "H_moves_Å": [1.64], "film's_change": {"furthest_move": "Zn by 0.40 Å", "bonds_broken": "1 Zn–O"}, "saddle": {"its_unstable_mode_moves_most": "H", "hydrogen": [{"nearest_O_Å": 1.245, "next_O_Å": 2.86, "between_those_O_Å": 2.97, "nearest_O's_metals": "Ga at 1.90 Å (4 O), In at 2.28 Å (6 O), In at 2.28 Å (6 O), Zn at 2.31 Å (4 O)", "Bader_charge_e": 0.06}], "atoms_within_3.5_Å_of_the_moving_H_xyz": "H 0.00 0.00 0.00; O -1.15 0.48 -0.06; Zn -0.07 -0.41 1.78; In 1.66 -0.84 -0.78; Ga -0.56 2.11 -0.84; In -1.62 -0.99 -1.75; O 0.43 1.70 -2.25; O 0.27 -1.79 -2.26; O -1.36 -2.61 -0.29; O 0.27 3.06 0.60; O -1.83 -0.16 2.63; O 1.27 0.24 3.01; O 0.36 -2.32 2.29; In -3.20 0.48 0.94", "imaginary_wavenumber_cm⁻¹": 1128}, "end": {"hydrogen_is": "a hydroxyl", "hydrogen": [{"nearest_O_Å": 1.003, "next_O_Å": 2.73, "between_those_O_Å": 2.94, "nearest_O's_metals": "Ga at 1.91 Å (4 O), In at 2.23 Å (6 O), In at 2.28 Å (6 O)", "Bader_charge_e": 0.44}], "trapped_electrons": {"of_the_highest_filled_level": "In with 4 O has 18% (and gains 0.61 e), Zn with 3 O has 14% (and gains 0.39 e)", "closest_of_those_metals": "In–Zn at 2.86 Å, against 3.35 in the perfect film"}}, "end_over_the_start_eV": {"r²SCAN": 0.98, "HSE06": 0.98, "DD-PBE0": 1.0, "HISS": 1.19, "HSE06, relaxed": 0.98}, "barrier_eV": {"r²SCAN": 1.21, "HSE06": 1.24, "DD-PBE0": 1.27, "HISS": 1.46, "HSE06, relaxed": 1.25}, "barrier's_range_across_methods": {"eV": 0.25, "percent_of_their_mean": 19}, "zero-point_change_eV": -0.09, "rates": {"100 °C": {"prefactor_THz": 970.0, "log10_of_the_rate_per_second": {"HSE06": -1.8, "DD-PBE0": -2.2, "HISS": -4.7, "HSE06, relaxed": -1.9}, "range_in_decades": 3.0, "H's_rate_over_D's": 2.8}, "250 °C": {"prefactor_THz": 420.0, "log10_of_the_rate_per_second": {"HSE06": 2.7, "DD-PBE0": 2.4, "HISS": 0.5, "HSE06, relaxed": 2.6}, "range_in_decades": 2.1, "H's_rate_over_D's": 2.0}, "400 °C": {"prefactor_THz": 290.0, "log10_of_the_rate_per_second": {"HSE06": 5.2, "DD-PBE0": 4.9, "HISS": 3.5, "HSE06, relaxed": 5.1}, "range_in_decades": 1.6, "H's_rate_over_D's": 1.7}}, "notes": ["At the saddle, in r²SCAN, the highest filled level lies over the conduction edge or within 0.3 eV of it, so in a larger cell the band may take its electrons."]}]}], "note_on_the_runs": "A run of rough relaxations has up to four, with the time of all and the steps of the longest.", "run_times": ["rough r²SCAN relaxations of a search, in our DFT code, 11 runs (169 atoms): 150 to 598 s each on 8 vCPUs (AMD EPYC).", "rough r²SCAN bands, with their saddles and descents, in our DFT code, 65 runs (169 atoms): 111 to 2,363 s each on 8 vCPUs (AMD EPYC).", "r²SCAN saddle search and single point, in our DFT code, 6 runs (169 atoms): 239 to 801 s each on 8 vCPUs (AMD EPYC).", "single points in HSE06, DD-PBE0, HISS, with the search for lower states, in our DFT code, 10 runs (169 atoms): 38 to 58 s each on one H200.", "HSE06 saddle search and single point, in our DFT code, 5 runs (169 atoms): 31 to 44 s each on one H200.", "r²SCAN relaxation and single point, in our DFT code, 5 runs (169 atoms): 199 to 279 s each on 8 vCPUs (AMD EPYC).", "HSE06 relaxation and single point, in our DFT code, 5 runs (169 atoms): 23 to 28 s each on one H200.", "the whole cell's rough r²SCAN force constants, by finite differences, in our DFT code, 7 runs (169 atoms): 174 to 208 s each on one H200.", "single point with r²SCAN, then the RPA, in our DFT code, 4 runs (169 atoms): 95 to 97 s each on one H200."]}